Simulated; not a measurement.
{"formula": "Fe2MoO4", "space_group": "C2/m", "property": "dielectric response", "method": {"name": "r²SCAN+U (U = 2.5 eV on Fe and 2.7 eV on Mo) finite displacements for the vibrations and the Born charges, by forces and Berry phases, and HSE06 perturbation theory for the electronic permittivity, at 0 K, in its magnetic order", "program": "dft", "known_error": "In our tests of this method on magnetic insulators in which HSE06 gave a value, most of them with a U, the electronic permittivity was typically 5% from the measured one (12 crystals, whose mean errors reached 10%), and the static one typically 7% (15, many measured at room temperature, whose mean errors reached 21%), but no tested crystal had a moment on a 4d or 5d metal."}, "notes": ["Perturbation theory here doesn't take r²SCAN with spin, so the electronic permittivity is HSE06's, on the same structure.", "The indices and the reflectance, at normal incidence, hold well below the gap and above the vibrations, and the polarisability is by Clausius and Mossotti's relation. A single permittivity is a mean over directions, and the single index and the reflectance follow from the mean electronic permittivity. The principal indices are listed lowest first, and the birefringence is their spread.", "Tensors have x along a and y in the plane of a and b, and a Born tensor is that of the atom at its site's listed position, with a row for each direction of the field. An element's sites are numbered in the structure's order.", "The listed frequencies are harmonic, at Γ and transverse, with each degenerate set given once. Stability away from Γ wasn't calculated.", "The remaining notes are on the crystal's structure and ground state.", "The gap in r²SCAN+U may be too narrow, but a U on Mo or W can also open a gap in a crystal that is really a metal.", "r²SCAN+U can choose the wrong magnetic order, or give one to a crystal that really has none.", "With a U, an order of the d orbitals can distort a crystal far more than it really does."], "caution": "Some of these results are doubtful; see the notes after them.", "values": {"static_permittivity": 11.9, "electronic_permittivity": 6.52, "ionic_permittivity": 5.38, "refractive_index": 2.55, "principal_refractive_indices": [2.407, 2.479, 2.758], "birefringence": 0.351, "reflectance_below_the_gap": 0.191, "electronic_polarisability_Å3_per_formula_unit": 12.4, "static_permittivity_tensor": [[11.2, 0, 0.2], [0, 11.8, 0], [0.2, 0, 12.7]], "electronic_permittivity_tensor": [[5.8, 0, 0.09], [0, 6.15, 0], [0.09, 0, 7.6]], "born_charges_e": [{"site": "Fe1", "mean": 2.3, "tensor": [[2.09, 0.04, -0.01], [0.02, 2.36, 0.41], [-0.07, 0.33, 2.45]]}, {"site": "Fe2", "mean": 3.29, "tensor": [[3.09, 0, 0.2], [0, 3.49, 0], [0.23, 0, 3.28]]}, {"site": "Mo1", "mean": 3.03, "tensor": [[3.37, 0, -0.22], [0, 2.59, 0], [-0.13, 0, 3.12]]}, {"site": "Mo2", "mean": 3.27, "tensor": [[3.65, 0, -0.37], [0, 3.16, 0], [-0.28, 0, 2.99]]}, {"site": "O1", "mean": -2.1, "tensor": [[-1.82, 0, -0.2], [0, -1.46, 0], [-0.26, 0, -3.01]]}, {"site": "O2", "mean": -2.2, "tensor": [[-3.02, 0, -0.05], [0, -1.64, 0], [0.18, 0, -1.94]]}, {"site": "O3", "mean": -2.22, "tensor": [[-1.93, 0.65, 0.18], [0.63, -2.81, 0.17], [0.06, 0.48, -1.92]]}], "infrared_active_frequencies_cm-1": [143, 144, 148, 151, 156, 167, 211, 212, 263, 300, 304, 317, 325, 382, 389, 392, 399, 425, 427, 438, 550, 564, 569, 644], "permittivity_that_each_adds": [0.02, 0.05, 0.0, 0.03, 0.13, 0.0, 0.07, 0.0, 0.1, 0.18, 0.13, 0.01, 0.69, 0.74, 0.01, 0.2, 0.12, 0.87, 0.0, 0.19, 0.46, 0.74, 0.58, 0.04], "other_optical_frequencies_cm-1": [194, 200, 204, 252, 288, 339, 373, 426, 437, 463, 495, 562, 578, 611, 673], "highest_polar_longitudinal_frequency_cm-1": 676}, "structure": {"cell": {"a": 10.593, "b": 6.087, "c": 6.045, "beta": 124.78}, "sites": [["Fe", "4e", 0.25, 0.25, 0], ["Fe", "4i", 0.3687, 0, 0.6228], ["Mo", "2a", 0, 0, 0], ["Mo", "2c", 0, 0, 0.5], ["O", "4i", 0.2423, 0, 0.246], ["O", "4i", 0.2463, 0, 0.7636], ["O", "8j", 0.0004, 0.2471, 0.7531]], "relaxed_in": "r²SCAN+U (U = 2.5 eV on Fe and 2.7 eV on Mo)", "starting_structure": "a calculated one from the Materials Project"}, "ground_state": {"method": "r²SCAN+U", "program": "dft", "energy_above_hull_meV_per_atom": 0, "magnetic_order": "ferrimagnetic", "kind_of_order_is_decided_in_this_method": false}, "notes_on_the_results": {"notes": ["Of the 5.38 that the ions add to the mean permittivity, 0.87 comes from the vibration at 425 cm⁻¹ (kinetic energy 77% O and 21% Mo), 0.74 from that at 382 cm⁻¹ (71% O and 21% Mo) and 0.74 from that at 564 cm⁻¹ (86% O). The lowest vibration that adds 0.1 or more is at 156 cm⁻¹ (54% Mo, 30% Fe and 16% O), and adds 0.13. The polar vibrations' mean frequency, weighted by what each adds and taken over inverse squares, is 375 cm⁻¹. That leaves out those under 156 cm⁻¹, which together add only 0.10.", "The lowest optical vibration's kinetic energy is 55% Mo, 31% Fe and 14% O, and the highest one's 100% O.", "Where the gap without exact exchange is narrow or closed, as it is here, HSE06's electronic permittivity can be far off.", "The structure's symmetry forbids piezoelectricity.", "For comparison, the crystal was relaxed again and calculated wholly in PBEsol, with a U of 3.5 eV on Fe and 4.38 eV on Mo. Its volume there is 1.2% smaller. Its gap on the k-mesh is then 1.23 eV. That gives a mean electronic permittivity of 7.26 and a static one of 12.8, with the lowest vibration at 141 cm⁻¹. That relaxation, and any run in PBEsol with phonons or Berry phases, count in this record's times, but not in its values.", "The remaining notes are on the crystal's structure and ground state.", "The crystal's relaxation began in space group Imma with 14 atoms in the primitive cell, and didn't keep that symmetry.", "The magnetic order is undecided, since the runs disagree on how the lowest states rank.", "A U works against bonds between atoms of Mo or W, and favours moments in their place. In this crystal, atoms of Mo or W have moments, and their polyhedra share edges or faces. Not all such neighbours really bond. But if these do, their moments, their couplings and the gap may be false, and a form with shorter bonds may be more stable. An oxide may also seem much more stable than it is: of 36 with such moments, the U lowered the energy above the hull in 28, and by over 100 meV per atom in 11."]}, "run_times": {"this_property": ["r²SCAN+U finite-difference Γ-point phonons with their ground state (14 atoms, 105 k-points, spin-polarised): 7.3 min on 16 vCPUs (Intel Xeon).", "r²SCAN+U single point with Berry-phase polarisation, 9 runs (14 atoms, 5×5×5 k-mesh, spin-polarised): 43 to 86 s each on 4 vCPUs (Intel Xeon), summing to 9.2 min.", "r²SCAN+U single point with Berry-phase polarisation, 17 runs (14 atoms, 5×5×5 k-mesh, spin-polarised): 18 to 52 s each on 16 vCPUs, summing to 9.1 min.", "HSE06 single point (14 atoms, 3×3×3 k-mesh, spin-polarised): 1.8 min on 16 vCPUs (Intel Xeon).", "HSE06 DFPT permittivity and Born charges with their ground state (14 atoms, 3×3×3 k-mesh, further k-points of its own for the field's response, spin-polarised): 9.2 min on 16 vCPUs (Intel Xeon).", "PBEsol+U single point, 5 runs (14 atoms, spin-polarised): from 7 s (3×3×3 k-mesh, light settings) to 33 s (6×6×6 k-mesh) on 4 vCPUs (AMD EPYC), summing to 73 s.", "PBEsol+U search for the lowest filling of the orbitals, 2 runs (14 atoms, 16 k-points, spin-polarised, light settings): 9 to 43 s each on 4 vCPUs (AMD EPYC).", "PBEsol+U relaxation (14 atoms, 60 k-points, spin-polarised, 7 steps): 14 s on 16 vCPUs (AMD EPYC).", "PBEsol+U single point with band energies, 2 runs (14 atoms, 6×6×6 k-mesh, spin-polarised): 17 s (bands at 135 k-points) and 23 s (bands at 64 k-points) on 16 vCPUs (AMD EPYC).", "PBEsol+U DFPT Γ-point phonons, permittivity and Born charges with their ground state (14 atoms, 5×5×5 k-mesh, 6×6×6 k-mesh for the field's response in a reduced basis, spin-polarised): 19 min on 16 vCPUs (Intel Xeon).", "Together these used 13 vCPU-hours."]}}